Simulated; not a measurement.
{"formula": "Au2TiAl", "space_group": "Fm-3m", "property": "phonon-limited electrical resistivity", "method": {"name": "An attempt at harmonic phonons and their coupling to the electrons by linear response in r²SCAN, without spin–orbit coupling, and then at the Boltzmann equation, whose result our own script scales to the converged plasma energy", "program": "dft", "known_error": "In our tests, several metals that have been made had an imaginary phonon in PBEsol, and of the 48 that didn't, three had one in r²SCAN."}, "notes": ["The DFT code relaxed the crystal again in r²SCAN, where its volume is the same. Linear response gave its harmonic phonons and their coupling to the electrons, on a mesh that stands for a supercell 14 Å wide. The electrons' smearing of 0.4 eV, with which the phonons were calculated, can hide a weak charge-density wave. For the sums over the Fermi surface, the phonons and their coupling were interpolated onto a much denser mesh.", "Spin–orbit coupling is left out, which may matter with Au."], "caution": "Some of these results are doubtful; see the notes after them.", "structure": {"cell": {"a": 6.412}, "sites": [["Au", "8c", 0.25, 0.25, 0.25], ["Ti", "4a", 0, 0, 0], ["Al", "4b", 0.5, 0.5, 0.5]], "relaxed_in": "r²SCAN", "starting_structure": "a calculated one from the Materials Project"}, "values": {"resistivity_300K_microohm_cm": null}, "ground_state": {"method": "r²SCAN", "program": "dft", "energy_above_hull_meV_per_atom": 41, "magnetic_order": "none"}, "notes_on_the_results": {"notes": ["No value is given. In r²SCAN it has an imaginary harmonic phonon, of 1.2i meV at q = (1, 0, 0) in the reciprocal axes of the cell that is given, which is small enough to be an error of the meshes or the functional. Over the two modes of that frequency, Au has 67% of the atoms' mean square displacement, Ti 17% and Al 16%. Of the mean square motion between Au and its nearest neighbours (Al and Ti), 2% is along the bonds and the rest across them. There were 3 runs, in which the phonons' mesh, the k-points and the Fermi surface's mesh stood for supercells of the following widths. At 14, 41 and 100 Å, some phonons came out imaginary between the calculated wavevectors, and λ was 1.18. At 18, 36 and 118 Å, a calculated phonon was imaginary, at 0.5i meV. At 18, 54 and 118 Å, a calculated phonon was imaginary, at 1.2i meV. The last run that gave numbers is the one at 14, 41 and 100 Å.", "The run's numbers follow all the same. They may be far off.", "By the Boltzmann equation, phonons give a perfect crystal 66.4 μΩ cm at 300 K.", "Carriers, in r²SCAN: a plasma energy of 4.62 eV, 0.41 states per eV per atom at the Fermi level, and a root mean square speed of 0.57 × 10⁶ m/s. The density of states is averaged over much less than 0.1 eV, and a mean over that range differs from it.", "Scattering: λ = 1.18, and λ_tr = 1.43 with each collision counted by how much it turns the current. Half of λ_tr comes from phonons under 3.2 meV. Phonons this soft may be real, or too soft. In our test, r²SCAN gave Cd such phonons, and two to three times its measured resistivity. The lifetime, by Drude's formula, is 3.45 fs.", "In μΩ cm, the resistivity is 1207 λ_tr over the square of the plasma energy in eV, times 0.99 for how fully 300 K excites the phonons, and times 0.83 for the rest: the current favours the states that scatter least, and the bands change within kT of the Fermi level. With only the temperature and the phonons' excitation changed, as in Ziman's formula, it rises by 0.338% per K at 300 K, and falls to 15.8 μΩ cm at 77 K, where that formula errs high. Half of the resistivity at 77 K comes from phonons under 3.0 meV.", "The mean free path, weighted by the current, is 2.33 nm. That is so short that a real crystal's resistivity would begin to saturate, below this value. A square wire 8 nm wide along an edge of the cubic cell would have 82.9 μΩ cm, if its walls scatter every electron diffusely. Wires in other directions may differ: in our two tests on cubic metals, they gave up to 7% more in NiAl, and about twice as much in ReO₃.", "By Drude's formula, the resistivity is scaled from the plasma energy on the Fermi surface's mesh to the converged one. The mean free path isn't scaled, and its change with the mesh isn't given. With an eighth of the points on the mesh for the Fermi surface, the resistivity comes out 9% lower, and the wire's differs by 9%. That is usually mostly the coarser mesh's own error, and no error bar. The full mesh's density of states is within 3% of the converged one. These numbers are from the run at 14, 41 and 100 Å. The usual correction of the interpolated phonons, from a finer mesh of k-points, couldn't be had, so they are interpolated plainly, which can put λ a fifth or more off."]}, "run_times": {"this_property": ["r²SCAN single point (4 atoms, 5×5×5 k-mesh): 2 s on 4 vCPUs (AMD EPYC 9R45).", "r²SCAN relaxation (4 atoms, 8×8×8 k-mesh, 3 steps): 5 s on 4 vCPUs (Intel Xeon 6975P-C).", "r²SCAN relaxation (4 atoms, 15×15×15 k-mesh, 2 steps): 3 s on one H100 GPU.", "r²SCAN DFPT electron–phonon coupling with its ground state, Boltzmann resistivity and Eliashberg equations (4 atoms, 9×9×9 k-mesh, 3×3×3 q-mesh, 22×22×22 fine k- and q-mesh): 6.3 min on 16 vCPUs (AMD EPYC).", "r²SCAN DFPT electron–phonon coupling with its ground state, Boltzmann resistivity and Eliashberg equations, completed despite an imaginary phonon (4 atoms, 8×8×8 k-mesh, 4×4×4 q-mesh, 26×26×26 fine k- and q-mesh): 3.0 min on 16 vCPUs (AMD EPYC).", "r²SCAN DFPT electron–phonon coupling with its ground state, Boltzmann resistivity and Eliashberg equations, completed despite an imaginary phonon (4 atoms, 12×12×12 k-mesh, 4×4×4 q-mesh, 26×26×26 fine k- and q-mesh): 2.3 min on 60 vCPUs (Intel Xeon).", "Together these used 4.8 vCPU-hours and 3 s of an H100."]}}